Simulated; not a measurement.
{"formula": "SrRh2IrGa4", "space_group": "R-3m", "property": "Bader charges", "method": {"name": "r²SCAN, with Bader's analysis of the density", "program": "our DFT code", "known_error": "In our tests on over 100 crystals, our DFT code's and VASP's mean charges of an element differed by 0.01 e in the median, and by about 0.3 e at most, in perchlorates, where our DFT code's match a calculation with all the electrons."}, "notes": ["Sites are numbered by element in the order of the structure's list, and are given only where an element's atoms differ by 0.05 e or more.", "A Bader charge is not an oxidation state: in a salt it's usually smaller, and in an alloy it also counts how the atoms share the space.", "Our own script averages the atoms' charges, and gives any maximum of the density on a bond between two like atoms of a non-metal or metalloid to those atoms.", "Electrons between the atoms, as in an electride, count as an atom's unless the density has a maximum there.", "The values leave out spin–orbit coupling."], "values": {"mean_charges_e": {"Sr": 1.36, "Rh": -0.84, "Ir": -0.99, "Ga": 0.33}, "charges_of_unlike_sites_e": {"Ga1": 0.67, "Ga2": -0.02}, "mean_basin_volumes_Å3": {"Sr": 20.3, "Rh": 20.7, "Ir": 18.2, "Ga": 15.7}}, "structure": {"cell": {"a": 4.207, "c": 27.956}, "sites": [["Sr", "3a", 0, 0, 0], ["Rh", "6c", 0, 0, 0.2298], ["Ir", "3b", 0, 0, 0.5], ["Ga", "6c", 0, 0, 0.1334], ["Ga", "6c", 0, 0, 0.4084]], "relaxed_in": "r²SCAN", "starting_structure": "a calculated one from the Alexandria database"}, "ground_state": {"method": "r²SCAN", "program": "our DFT code", "energy_above_hull_meV_per_atom": 88, "magnetic_order": "none"}, "run_times": {"this_property": ["Our DFT code, r²SCAN single point with Bader charges (8 atoms, 722 k-points): 63 s on 4 vCPUs (Intel Xeon)."]}}